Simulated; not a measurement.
{"guest": "Ta", "face": "Mo(111)", "about": "Ta in place of Mo, from the face inwards. That bears on whether it gathers at the face of a growing film of Mo, or is buried in it. The face was cut from the crystal with a = 3.15 Å.", "method": "Plane-wave PAW DFT in VASP 6.6.1, with its usual datasets at 450 eV. rev-vdW-DF2 made the structures, from the proposals of the learned potential PET-MAD. RPBE, BEEF-vdW and r²SCAN+rVV10 are single points on those, with all lengths scaled to each one's own lattice. The face is an ideal one, in a small cell with no other defect, and energies are electronic unless they say otherwise. The slab is Mo36, 9.7 Å thick with its lowest 9 atoms held, in a cell of 0.52 nm² by 23.5 Å. Its k-mesh is 3×3 for structures and 5×5 for energies, which are extrapolated from a Gaussian smearing of 0.2 eV, and have a dipole correction. The slab's runs have no spin, and each state was tested for a magnet from one start in rev-vdW-DF2. As the clean slab relaxed, an atom moved by 0.34 Å from the ideal cut. Against rev-vdW-DF2's, lengths are +0.9% in RPBE, +0.6% in BEEF-vdW, +0.0% in r²SCAN+rVV10. The guest is counted from solid Ta, and the atom that it replaces from solid Mo.", "search": "One Mo atom was replaced in each of 4 of its planes. At each site, PET-MAD relaxed 32 starts up to 1.5 Å off the site, and DFT the lowest one or two that stayed within 2.4 Å of it and left the other atoms on theirs. Any structure in which whole planes of the film had slid was set aside, even if lower, since these values are for the unfaulted film. The guest may be lower between the atoms, on top of the face, or where a neighbour has filled the site, none of which is sought here, and nor is any barrier.", "known_errors": ["Our check against measurements, mostly quoted ones, had only lone atoms in pure metals, with no halogen and only two on a lattice site. It added the interstitials' zero-point energies. For the deepest H's energy against the enthalpy of solution in the bulk, in 14 cases (H), rev-vdW-DF2 was off by a mean 0.11 eV (24% of their mean size), and by 21% in the changes between them, which met our mark. The first figure is 42% in RPBE, 52% in BEEF-vdW and 23% in r²SCAN+rVV10. For the face's state against the deepest, beside the enthalpy of segregation, in 15 cases (C, S, Si and H), rev-vdW-DF2 was off by a mean 0.29 eV (23% of their mean size), and by 56% in the changes between them, which missed our mark. The first figure is 25% in RPBE, 25% in BEEF-vdW and 30% in r²SCAN+rVV10. Those on a lattice site were off by 0.70 eV (50%) and 0.75 eV (79%), against measurements that we had marked beforehand as weak.", "In random samples, the differences between a case's states and tops moved by a mean 0.01 eV (1% of their mean size) and at most 0.10 eV, in 174 cases, with two more k-points each way in rev-vdW-DF2. Lone atoms' formation energies then moved by a mean 0.01 eV (1% of their mean size) and at most 0.14 eV, in 171 cases. The Bader charges' grid wasn't tested.", "Our DFT code, a second code with its own datasets, differed on the energies between states and tops by a mean 0.02 eV (1% of their mean size) and at most 0.14 eV, in 122 cases, and in r²SCAN+rVV10 by a mean 0.02 eV (1% of their mean size) and at most 0.15 eV, in 122 cases. It didn't repeat the formation energies.", "On lattice sites, a larger slab moved those differences in rev-vdW-DF2 by a mean 0.11 eV (13% of their mean size) and at most 0.53 eV, in 18 cases, and the formation energies by a mean 0.09 eV (5% of their mean size) and at most 0.59 eV, in 20 cases.", "Between the atoms, a larger slab moved those differences in rev-vdW-DF2 by a mean 0.08 eV (4% of their mean size) and at most 0.37 eV, in 9 cases, and the formation energies by a mean 0.05 eV (4% of their mean size) and at most 0.20 eV, in 9 cases.", "With three times the starts, on the same potential, 1 of 119 states and 1 of 15 tops were new or over 0.05 eV lower."], "sites": [{"site_under_the_outermost_atoms_Å": 0.0, "the_guest_lies": "in the site", "formation_energy_eV": {"rev-vdW-DF2": -0.17, "RPBE": -0.12, "BEEF-vdW": -0.08, "r²SCAN+rVV10": -0.17, "range": "0.09 eV, 67% of their mean size", "signs": "agree"}, "energy_over_that_at_5.2_Å_eV": {"rev-vdW-DF2": 0.2, "RPBE": 0.24, "BEEF-vdW": 0.29, "r²SCAN+rVV10": 0.22, "range": "0.09 eV, 38% of their mean size", "signs": "agree"}, "in_rev-vdW-DF2": {"move_off_the_site_Å": 0.08, "height_over_the_clean_face's_outermost_atoms_Å": 0.08, "nearest_neighbours_Å": {"Mo": [2.55, 2.72, 2.72, 2.72, 2.98, 2.98, 2.98]}, "bader_charge_e": 0.3, "largest_move_of_a_film_atom_Å": 0.02, "it_and_its_neighbours_Å": "Ta 0.00 0.00 0.08; Mo 0.00 0.00 -2.47; Mo -2.59 0.00 -0.73; Mo 1.30 -2.25 -0.73; Mo 1.30 2.25 -0.73; Mo -1.28 -2.22 -1.45; Mo 2.56 0.00 -1.45; Mo -1.28 2.22 -1.45"}}, {"site_under_the_outermost_atoms_Å": 0.7, "the_guest_lies": "in the site", "formation_energy_eV": {"rev-vdW-DF2": -0.2, "RPBE": -0.16, "BEEF-vdW": -0.17, "r²SCAN+rVV10": -0.18, "range": "0.04 eV, 23% of their mean size", "signs": "agree"}, "energy_over_that_at_5.2_Å_eV": {"rev-vdW-DF2": 0.17, "RPBE": 0.2, "BEEF-vdW": 0.2, "r²SCAN+rVV10": 0.21, "range": "0.04 eV, 21% of their mean size", "signs": "agree"}, "in_rev-vdW-DF2": {"move_off_the_site_Å": 0.08, "height_over_the_clean_face's_outermost_atoms_Å": -0.65, "nearest_neighbours_Å": {"Mo": [2.69, 2.69, 2.69, 2.7, 2.74, 2.74, 2.74, 3.13, 3.13, 3.13]}, "bader_charge_e": 0.33, "largest_move_of_a_film_atom_Å": 0.09, "it_and_its_neighbours_Å": "Ta 0.00 0.00 -0.65; Mo 1.28 -2.22 -1.50; Mo -2.56 0.00 -1.50; Mo 1.28 2.22 -1.50; Mo 0.00 0.00 -3.35; Mo 2.66 0.00 0.03; Mo -1.33 2.30 0.03; Mo -1.33 -2.30 0.03; Mo -1.29 2.23 -2.43; Mo -1.29 -2.23 -2.43; Mo 2.57 0.00 -2.43"}}, {"site_under_the_outermost_atoms_Å": 2.5, "the_guest_lies": "in the site", "formation_energy_eV": {"rev-vdW-DF2": -0.31, "RPBE": -0.3, "BEEF-vdW": -0.33, "r²SCAN+rVV10": -0.34, "range": "0.04 eV, 13% of their mean size", "signs": "agree"}, "energy_over_that_at_5.2_Å_eV": {"rev-vdW-DF2": 0.05, "RPBE": 0.06, "BEEF-vdW": 0.05, "r²SCAN+rVV10": 0.05, "range": "0.01 eV, of values near zero", "signs": "agree"}, "in_rev-vdW-DF2": {"move_off_the_site_Å": 0.01, "height_over_the_clean_face's_outermost_atoms_Å": -2.46, "nearest_neighbours_Å": {"Mo": [2.54, 2.74, 2.74, 2.74, 2.74, 2.77, 2.77, 2.77, 3.11, 3.11, 3.11, 3.15, 3.15, 3.15]}, "bader_charge_e": 0.61, "largest_move_of_a_film_atom_Å": 0.08, "it_and_its_neighbours_Å": "Ta 0.00 0.00 -2.46; Mo 0.00 0.00 0.08; Mo 0.00 0.00 -5.20; Mo -2.59 0.00 -3.35; Mo 1.30 -2.25 -3.35; Mo 1.30 2.25 -3.35; Mo 2.58 0.00 -1.44; Mo -1.29 2.23 -1.44; Mo -1.29 -2.23 -1.44; Mo 1.28 2.22 -0.71; Mo -2.57 0.00 -0.71; Mo 1.28 -2.22 -0.71; Mo 2.58 0.00 -4.26; Mo -1.29 2.24 -4.26; Mo -1.29 -2.24 -4.26"}}, {"site_under_the_outermost_atoms_Å": 5.2, "the_guest_lies": "in the site", "formation_energy_eV": {"rev-vdW-DF2": -0.36, "RPBE": -0.36, "BEEF-vdW": -0.37, "r²SCAN+rVV10": -0.39, "range": "0.03 eV, 8% of their mean size", "signs": "agree"}, "in_rev-vdW-DF2": {"move_off_the_site_Å": 0.03, "height_over_the_clean_face's_outermost_atoms_Å": -5.17, "nearest_neighbours_Å": {"Mo": [2.67, 2.75, 2.75, 2.75, 2.75, 2.75, 2.75, 2.76, 3.17, 3.17, 3.17, 3.2, 3.2, 3.2]}, "bader_charge_e": 0.51, "largest_move_of_a_film_atom_Å": 0.04, "it_and_its_neighbours_Å": "Ta 0.00 0.00 -5.17; Mo 0.00 0.00 -7.84; Mo -2.59 0.00 -6.10; Mo 1.29 2.24 -6.10; Mo 1.29 -2.24 -6.10; Mo -1.30 2.24 -4.24; Mo 2.59 0.00 -4.24; Mo -1.30 -2.24 -4.24; Mo 0.00 0.00 -2.41; Mo -2.58 0.00 -3.32; Mo 1.29 2.23 -3.32; Mo 1.29 -2.23 -3.32; Mo -1.29 2.23 -7.07; Mo 2.57 0.00 -7.07; Mo -1.29 -2.23 -7.08"}}], "run_times": ["rev-vdW-DF2 single points on a crystal at several volumes in VASP, 2 runs (1 atoms): 353 to 398 s each on 16 vCPUs (AMD EPYC).", "RPBE single points on a crystal at several volumes in VASP, 2 runs (1 atoms): 25 s each on 16 vCPUs (AMD EPYC).", "BEEF-vdW single points on a crystal at several volumes in VASP, 2 runs (1 atoms): 386 to 420 s each on 16 vCPUs (AMD EPYC).", "r²SCAN+rVV10 single points on a crystal at several volumes in VASP, 2 runs (1 atoms): 94 to 97 s each on 16 vCPUs (AMD EPYC).", "a search with the learned potential PET-MAD, 5 runs (36 atoms): 32 to 42 s each on 16 vCPUs (AMD EPYC).", "rev-vdW-DF2 relaxation of a slab in VASP, with the learned potential PET-MAD choosing the steps, 6 runs (36 atoms): 414 to 806 s each on 16 vCPUs (AMD EPYC, Intel Xeon).", "rev-vdW-DF2 single point on a slab in VASP, with Bader's charges by critic2, 5 runs (36 atoms): 460 to 1,265 s each on 16 vCPUs (AMD EPYC, Intel Xeon).", "RPBE, BEEF-vdW and r²SCAN+rVV10 single points on a slab in VASP, 5 runs (36 atoms): 1,402 to 2,845 s each on 16 vCPUs (AMD EPYC, Intel Xeon).", "rev-vdW-DF2 test for spin in VASP, 5 runs (36 atoms): 826 to 10,541 s each on 16 vCPUs (AMD EPYC, Intel Xeon)."]}